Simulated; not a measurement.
{"formula": "PbAlF5", "space_group": "I4/m", "property": "refractive index and optical absorption", "method": {"name": "r²SCAN by independent particles, moved to HSE06's gap, without excitons, local fields, phonons or spin–orbit coupling", "program": "dft", "known_error": "In our tests on 54 crystals with direct gaps over 1.2 eV, it missed the refractive index measured below the gap by 3% on average, while Abbe numbers were about a quarter too high, and absorption near the edge was often only half the measured."}, "notes": ["If p, d or f levels of Pb form a band edge, spin–orbit coupling mixes them, which can brighten a weak or forbidden transition, though not one that parity forbids, and can shrink the spread between polarisations.", "The onsets share the error of HSE06's gap. In our tests on ten halides of Tl or Pb, HSE06 without spin–orbit coupling missed the measured gap by 0.3 eV on average, either way.", "In our tests on five halides of Tl or Pb, HSE06's gap with the coupling was 0.4 to 1.0 eV narrower than the measured one.", "The remaining notes are on the crystal's structure and ground state.", "Without spin–orbit coupling, the gap in r²SCAN of a halide of Tl or Pb is typically about 10% too narrow.", "With spin–orbit coupling a gap in r²SCAN is usually too narrow, so it needn't be nearer the real one than the gap without."], "caution": "Some of these results are doubtful; see the notes after them.", "values": {"refractive_index_at_long_wavelengths": 1.61, "electronic_permittivity": 2.6, "refractive_index_at_589_nm": 1.63, "birefringence_at_long_wavelengths": 0.009, "birefringence_at_589_nm": 0.009, "abbe_number": 53, "onset_of_direct_absorption_at_1_per_μm_eV": 7.04, "onset_above_band_gap_eV": 0.22, "onset_of_direct_absorption_at_10_per_μm_eV": 7.25, "direct_absorption_at_589_nm_per_μm": 0, "efficiency_of_an_ideal_solar_cell_0.5_μm_thick_by_direct_absorption_percent": 0.0}, "structure": {"cell": {"a": 14.258, "c": 7.193}, "sites": [["Pb", "8h", 0.0514, 0.2239, 0], ["Pb", "8h", 0.2602, 0.4255, 0], ["Al", "4c", 0, 0.5, 0], ["Al", "4e", 0, 0, 0.252], ["Al", "8h", 0.1807, 0.6633, 0], ["F", "2a", 0, 0, 0], ["F", "2b", 0, 0, 0.5], ["F", "4d", 0, 0.5, 0.25], ["F", "8h", 0.0631, 0.3894, 0], ["F", "8h", 0.1134, 0.5528, 0], ["F", "8h", 0.2331, 0.2533, 0], ["F", "16i", 0.0468, 0.8836, 0.2463], ["F", "16i", 0.1004, 0.7084, 0.1717], ["F", "16i", 0.107, 0.2468, 0.3273]], "relaxed_in": "r²SCAN", "starting_structure": "a calculated one from the Materials Cloud three-dimensional crystals database, as copied in the data set Massive Atomic Diversity"}, "ground_state": {"method": "r²SCAN", "program": "dft", "energy_above_hull_meV_per_atom": 5, "magnetic_order": "none"}, "notes_on_the_results": {"notes": ["Every transition is moved up by 0.96 eV, which makes the least direct gap 7.01 eV, as in HSE06. The band gap in HSE06 is 6.82 eV, and without phonons nothing is absorbed between the two.", "The transition across r²SCAN's least direct gap, at Γ, is weak: its Kane energy 2|p|²/m is 0.60 eV, as a mean over polarisations (0.89 across c and 0.00 along c). That is summed over the 2 transitions within about 0.03 eV of the lowest. The first transition at that point whose mean Kane energy is 1 eV or more lies 0.23 eV higher.", "Some polarisation reaches 1 per μm at 7.02 eV, and at 7.19 eV all of them do, a spread of 0.17 eV. By axis, it is first reached at 7.02 eV across c and 7.19 eV along c.", "Up to 14 eV, the mean ε₂, smoothed by 0.1 eV, has peaks of 3.7 at 8.4 eV and 3.9 at 9.3 eV.", "Spin–orbit coupling, which is left out, narrows the least direct gap by 0.55 eV, and may move the onsets by as much.", "The remaining notes are on the crystal's structure and ground state.", "The ground state's band edges weren't searched for again with spin–orbit coupling, so its gap with that may be too wide."]}, "run_times": {"this_property": ["HSE06 single point with band energies (56 atoms, 3×3×3 k-mesh, bands at 6 k-points): 93 s on 32 vCPUs (Intel Xeon).", "r²SCAN single point with independent-particle optics (56 atoms, 24 k-points, 378 bands, k·p interpolation between the k-points): 1.7 min on 16 vCPUs (Intel Xeon).", "r²SCAN single point with independent-particle optics (56 atoms, 24 k-points, 1 k-point for the optics, 111 empty bands): 50 s on 16 vCPUs (Intel Xeon).", "Together these used 90 vCPU-minutes."]}}